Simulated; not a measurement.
{"formula": "BaSiN2", "space_group": "Cmce", "property": "point defect", "of": {"defect": "Fe on Si's site"}, "method": {"name": "HSE06 supercell at one k-point, with the atoms held where r²SCAN left them after a search in PBEsol, and corrected for its size", "program": "VASP 6.6.1, with our DFT code for the band gap and the permittivities, and pydefect 0.10.1 for the correction", "known_error": "Twelve levels of V to Ni in five semiconductors, none an oxide or halide, lay 0.2 eV too near the valence band on average and up to 0.75."}, "notes": ["Charges from +2 to −4 were calculated, in a supercell of 64 atoms whose images lie 9.9 Å apart. There, at one mean-value k-point, away from Γ, VASP relaxed 36 defect structures with PBEsol, and then, with r²SCAN, the best at each charge that the defect held. A relaxation stops, often at its first step in the second functional, once it is predicted to gain under 4 meV more in the first or 8 meV in the second, and that gain is counted. One that runs out of steps may have up to 50 meV left. The size correction (after Kumagai and Oba) uses a static permittivity of 14.2 to 15.8 by axis.", "Only the nearest neighbours are listed, so longer bonds may be left out.", "The remaining notes are on the crystal's structure and ground state.", "The gap in r²SCAN is typically 20 to 30% too narrow, by our tests."], "caution": "Some of these results are doubtful; see the notes after them.", "values": {"host_band_gap_eV": 4.12, "stable_charges": [2, 1, 0, -1, -2], "transition_levels": [{"charges": "+2/+1", "above_valence_band_eV": 0.03, "below_conduction_band_eV": 4.09}, {"charges": "+1/0", "above_valence_band_eV": 0.51, "below_conduction_band_eV": 3.61}, {"charges": "0/-1", "above_valence_band_eV": 1.02, "below_conduction_band_eV": 3.1}, {"charges": "-1/-2", "above_valence_band_eV": 2.81, "below_conduction_band_eV": 1.32}]}, "structure": {"cell": {"a": 5.612, "b": 11.447, "c": 7.594}, "sites": [["Ba", "8f", 0, 0.1639, 0.0639], ["Si", "8f", 0, 0.0487, 0.6402], ["N", "8e", 0.25, 0.4045, 0.25], ["N", "8f", 0, 0.1012, 0.4201]], "relaxed_in": "r²SCAN", "starting_structure": "a measured one from the Crystallography Open Database"}, "ground_state": {"method": "r²SCAN", "program": "our DFT code", "energy_above_hull_meV_per_atom": 0, "magnetic_order": "none"}, "notes_on_the_results": {"notes": ["VASP then ran HSE06 on seven of the defect's structures and on the perfect cell, with the atoms held. Those are the states that were stable in r²SCAN or might become so, with any other spin that lay lowest in PBEsol but that neither of the two could hold, and the hybrid hasn't tested any other charge. The valence-band top is the perfect cell's highest level, moved by r²SCAN's step from its k-point to the true top, and the gap of 4.1 eV is HSE06's by our DFT code.", "As the Fermi level rises through the gap, the defect's charge goes from +2 to +1, then 0, then −1, then −2. (+2/+1) lies 0.03 eV above the valence-band top and 4.09 eV below the conduction-band bottom. (+1/0) lies 0.51 eV above the valence-band top and 3.61 eV below the conduction-band bottom. (0/−1) lies 1.02 eV above the valence-band top and 3.10 eV below the conduction-band bottom. (−1/−2) lies 2.81 eV above the valence-band top and 1.32 eV below the conduction-band bottom.", "Counting from the valence-band top, the study from r²SCAN's energies, in the same gap, has (+2/+1) at 0.43 eV; (+1/0) at 1.16 eV; (0/−1) at 1.53 eV; (−1/−2) at 2.99 eV.", "At a charge of −2, with four unpaired electrons and 91% of the atoms' spin on one Fe, it has 4 N at 1.91 to 2.13 Å, where Si had 4 N at 1.72 to 1.78 Å. At a charge of −1, with five unpaired electrons and 84% of the atoms' spin on one Fe, it has 4 N at 1.90 to 1.98 Å, where Si had 4 N at 1.72 to 1.78 Å. At a charge of 0, with four unpaired electrons and 90% of the atoms' spin on one Fe, it has 4 N at 1.84 to 1.88 Å, where Si had 4 N at 1.72 to 1.78 Å. At a charge of +1, with one unpaired electron and 88% of the atoms' spin on one Fe, it has 4 N at 1.72 to 1.84 Å, where Si had 4 N at 1.72 to 1.78 Å. At a charge of +2, with two unpaired electrons and 87% of the atoms' spin on one Fe, it has 4 N at 1.73 to 1.79 Å, where Si had 4 N at 1.72 to 1.78 Å.", "Where Fe has a partly filled d or f shell, its levels are less sure, since its structures and spins come from semilocal functionals, and a hybrid too can misplace such a shell. That near the valence-band top, and at so high a charge, (+2/+1) may not lie in the gap at all, given the error of the correction for the cell's size.", "In r²SCAN another spin lay about as low at a charge of +1. The hybrid may not have been run with that spin, so such a charge may be more stable than it seems here.", "HSE06 often makes so wide a gap too narrow, by a few tenths of an eV or, in the widest, by over 2 eV, so levels may lie further from one edge or both than is given, and one just inside the true gap may be missed."]}, "run_times": {"this_property": ["Our DFT code, r²SCAN single point (16 atoms, 45 k-points): 7 s on 4 vCPUs (AMD EPYC).", "Our DFT code, HSE06 single point with band energies (16 atoms, 32 k-points, bands at 4 k-points): 44 s on 16 vCPUs (AMD EPYC).", "Our DFT code, r²SCAN single point with band energies (16 atoms, 90 k-points, bands at 4 k-points): 12 s on 4 vCPUs (AMD EPYC).", "Our DFT code, r²SCAN DFPT Γ-point phonons, permittivity and Born charges with their ground state (16 atoms, 45 k-points, further k-points of its own for the field's response): 33 s on 16 vCPUs (AMD EPYC).", "pydefect, finite-size charge corrections, 44 runs: 2 to 3 s each on 4 vCPUs (AMD EPYC), summing to 2.0 min.", "Its runs, timed or not, include those on the perfect crystal, and the semilocal search for the defect's structures."]}}